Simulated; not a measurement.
{"formula": "CaMgAgSn2", "space_group": "I-4m2", "property": "optical response and colour of a metal", "method": {"name": "r²SCAN", "program": "dft", "known_error": "In our tests on 21 metals, its reflectance near 633 nm missed the measured one by 4 percentage points in the median, but by 19 to 28 in copper, TiN and AuAl₂, and in an earlier test by 38 in VN."}, "notes": ["The spectrum is that of independent particles, without local fields or spin–orbit coupling. The free electrons' damping isn't calculated, but taken as 0.1 eV. The transitions between bands are smeared by 0.1 eV, and their lifetimes, which would smooth peaks and dips, are left out.", "A reflectance is a flat surface's at normal incidence, and the colour is that of its mirror reflection in daylight. They and ε are means over polarisations. The film is free-standing and has that mean ε, and the sunlight is AM1.5G. The sphere is far smaller than the wavelength, and a value for a range is a mean over photon energy. The dip is the lowest clear local minimum from 390 to 750 nm, and its place is only rough.", "r²SCAN puts the filled d bands of Ag too high, so any transitions from them begin too low, in a true metal by some tenths of an eV.", "The lowest plasmon is taken as the first energy at which ε₁ rises through zero with an ε₂ under 2, or under 5 if that zero is sharp. The strongest peak of energy loss can lie far higher. Over 8 eV ε₁ often grazes zero, so the plasmon can be many eV wide, and another zero could have counted. Its energy hasn't been tested against measurement."], "structure": {"cell": {"a": 4.522, "c": 12.377}, "sites": [["Ca", "2a", 0, 0, 0], ["Mg", "2c", 0, 0.5, 0.25], ["Ag", "2d", 0, 0.5, 0.75], ["Sn", "4e", 0, 0, 0.3879]], "relaxed_in": "r²SCAN", "starting_structure": "a calculated one from the Alexandria database"}, "values": {"unscreened_plasma_energy_of_free_electrons_eV": 4.3, "least_unscreened_plasma_energy_over_polarisations_eV": 3.57, "polarisation_of_plasmon_and_onset": "across c", "lowest_plasmon_eV": 12.23, "interband_onset_eV": null, "reflectance_percent": {"450 nm": 43, "550 nm": 49, "633 nm": 46, "650 nm": 45}, "permittivity_at_633_nm": {"ε1": 3.6, "ε2": 18}, "dip_in_reflectance": {"wavelength_nm": 450, "reflectance_percent": 43}, "interband_ε2": {"0.5 eV": 9.7, "0.75 eV": 6.7, "1 eV": 8.1, "1.25 eV": 11, "1.5 eV": 19, "2 eV": 18, "3 eV": 13, "5 eV": 5.4}, "colour_CIELAB": {"L*": 75, "a*": -5, "b*": 4, "C*": 7}, "sunlight_absorbed_by_an_opaque_piece_percent": 50, "daylight_through_a_10_nm_film_percent": 26, "width_of_hyperbolic_range_eV": 0.31, "absorption_of_a_small_sphere_in_water_um2_per_um3": {"400 to 700 nm": 13, "700 to 1350 nm": 8.8}, "mean_interband_ε2_from_800_to_2500_nm": 10}, "ground_state": {"method": "r²SCAN", "program": "dft", "energy_above_hull_meV_per_atom": 25, "magnetic_order": "none"}, "notes_on_the_results": {"notes": ["The free electrons' plasma energy is 4.30 eV (4.6 across c and 3.6 along c). The plasmon is given for light polarised across c, where the crystal conducts best. That polarisation's ε₁ first rises through zero at 1.25 eV, but with an ε₂ of 6.0 that is too damped to count as a plasmon. The lowest zero that is sharp, or has little loss, is the plasmon at 12.23 eV.", "Up to 8 eV, the mean ε₂ of the transitions between bands has local peaks of 23 at 1.6 eV and 18 at 3.3 eV. For light polarised across c, the ε₂ of the transitions between bands is already over 1 at 0.3 eV, the lowest energy that is looked at, so no onset is given. A clear window, in which it stays under 1 just above the plasmon, is looked for only where the plasmon lies under 5 eV.", "At 633 nm, by axis, ε is 8.8 + 9.1i across c and −6.9 + 37i along c. Depending on the polarisation, it reflects 35% across c and 66% along c, a contrast of 31 points.", "Between 0.5 and 5 eV, a small sphere of it in water absorbs with its most prominent peak at 1.15 eV, where its cross-section for each volume is 14 μm² per μm³ and ε is −2.9 + 6.0i for the polarisation that absorbs most. By 5 eV that cross-section has risen further, to 94. The sphere's plasmon needs ε₁ near −3.5 and a small ε₂.", "From 0.74 eV to 1.05 eV the crystal is hyperbolic: ε₁ is negative for one polarisation and positive for another, and in both larger in size than ε₂. The loss matters least at 0.92 eV, where ε is −13 + 7.1i across c and 22 + 14i along c. Its lower end is set by the positive ε₁, and just beyond it ε is 11 + 12i along c. Its upper end is set by the negative ε₁, and just beyond it ε is −6.1 + 6.2i across c."]}, "run_times": {"this_property": ["r²SCAN single point with independent-particle optics (5 atoms, 512 k-points, 75 bands, k·p interpolation between the k-points): 44 s on 4 vCPUs (AMD EPYC)."]}}